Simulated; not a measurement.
{"formula": "CaMnHf2N4", "space_group": "Cmcm", "property": "electric field gradients and quadrupole couplings", "method": {"name": "r²SCAN", "program": "dft", "known_error": "In our tests on 74 crystals, none a known magnet or with a U, 83 quadrupole couplings lay typically 10% from the measured ones, but small ones can be far off, and in four salts with nearly degenerate d orbitals Fe's Mössbauer splittings were mostly 1.6 to 3 times too large."}, "notes": ["The gradients are for atoms at rest. Vzz is the tensor's principal value of largest size. A coupling is the size of eQVzz/h, for the isotope's tabulated quadrupole moment Q (Stone, IAEA, INDC(NDS)-0833, 2021). A site's number counts its element's sites in the structure's order.", "Spin–orbit coupling is left out, which can move the gradients at and beside Hf. In our tests it moved some heavy elements' by next to nothing, and Bi's in Bi₂Se₃ by over half.", "The remaining notes are on the crystal's structure and ground state.", "r²SCAN can give a metal moments that are too large, or that the real one lacks, and can choose the wrong order."], "caution": "Some of these results are doubtful; see the notes after them.", "structure": {"cell": {"a": 3.23, "b": 10.953, "c": 11.38}, "sites": [["Ca", "4c", 0, 0.1018, 0.25], ["Mn", "4c", 0, 0.8356, 0.25], ["Hf", "8f", 0, 0.367, 0.0481], ["N", "4a", 0, 0, 0], ["N", "4c", 0, 0.4375, 0.25], ["N", "8f", 0, 0.261, 0.6055]], "relaxed_in": "r²SCAN", "starting_structure": "a calculated one from the Alexandria database"}, "values": {"sites": {"Ca": {"Vzz_1e21_V_per_m2": 2.92, "asymmetry": 0.52, "isotope": "43Ca", "quadrupole_coupling_size_MHz": 2.88, "highest_NQR_line_MHz": 0.599}, "Mn": {"Vzz_1e21_V_per_m2": 1.36, "asymmetry": 0.24, "Vzz_axis": "along b", "isotope": "55Mn", "quadrupole_coupling_size_MHz": 10.8, "highest_NQR_line_MHz": 3.21}, "Hf": {"Vzz_1e21_V_per_m2": 8.25, "asymmetry": 0.23, "isotope": "177Hf", "quadrupole_coupling_size_MHz": 672, "highest_NQR_line_MHz": 143}, "N1": {"Vzz_1e21_V_per_m2": -1.5, "asymmetry": 0.61, "isotope": "14N", "quadrupole_coupling_size_MHz": 0.743, "highest_NQR_line_MHz": 0.671}, "N2": {"Vzz_1e21_V_per_m2": 1.28, "asymmetry": 0.36, "isotope": "14N", "quadrupole_coupling_size_MHz": 0.631, "highest_NQR_line_MHz": 0.53}, "N3": {"Vzz_1e21_V_per_m2": 1.15, "asymmetry": 0.06, "isotope": "14N", "quadrupole_coupling_size_MHz": 0.568, "highest_NQR_line_MHz": 0.434}}}, "ground_state": {"method": "r²SCAN", "program": "dft", "energy_above_hull_meV_per_atom": 87, "magnetic_order": "antiferromagnetic"}, "notes_on_the_results": {"notes": ["By Löwdin's projections, Mn's d orbitals hold 5.49 electrons, and dxy + dx²−y² − (dxz + dyz)/2 − dz² is +0.02, with z along the axis of Vzz. These counts move charge from anions to cations, so they compare only between sites with like neighbours, and to about 0.03 electron. A positive imbalance makes Vzz more positive, but uneven p orbitals, which aren't counted, often outweigh it.", "At Ca, Hf, N1, N2 and N3, a coarser mesh of k-points may change the gradient by up to a quarter, or by 0.04 × 10²¹ V/m² where it is small.", "The gradients are those of the magnetic state, whose order, uneven filling of the orbitals or slight distortion can give a site a gradient or an asymmetry that the structure's symmetry forbids. Where it makes a site's atoms differ, the largest is given. Vzz runs from +7.84 to +8.25 at Hf. An NQR line leaves out the hyperfine field of that order, which would split it.", "The remaining notes are on the crystal's structure and ground state.", "The ground state's bands, in r²SCAN, touch or overlap only slightly, and that functional can close a real gap."]}, "run_times": {"this_property": ["r²SCAN single point with electric field gradients, 2 runs (32 atoms, spin-polarised): 3.8 min (144 k-points) and 11 min (280 k-points) on 16 vCPUs (Intel Xeon).", "r²SCAN single point (32 atoms, 320 k-points, spin-polarised): 17 min on 16 vCPUs (Intel Xeon).", "Together these used 8.7 vCPU-hours."]}}